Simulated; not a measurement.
{"formula": "Rb3Tb2TmTe6", "space_group": "C2/m", "property": "effective masses", "method": {"name": "r²SCAN+rVV10 without spin–orbit coupling or phonons, as the bare bands' conductivity masses, averaged over each edge's carriers at 300 K", "program": "Our DFT code and BoltzTraP2 26.3.1", "known_error": "We have no test with 4f electrons in the core, and in our tests against HSE06 with spin–orbit coupling, r²SCAN's mean masses were 8% off for the electrons of 12 semiconductors and 13% off for the holes of nine, which were mostly too light."}, "notes": ["A carrier's mass is the harmonic mean over directions.", "The distance to the next band is the least at one k-point, among the states within 0.1 eV of the edge.", "Spin–orbit coupling on its heavy atoms can change the masses markedly.", "Real 4f levels, which are left out, can lie within the gap, and then take the place of a band edge.", "Coordinates of k are in the reciprocal axes of the conventional cell.", "The remaining notes are on the crystal's structure and ground state.", "Tb and Tm are calculated as trivalent, with their 4f electrons held in the core, so those moments and levels are left out. Their PAW files are pslibrary's, regenerated with an added f projector that was set by agreement with VASP.", "Tm's empty 4f level may really lie below the conduction band, and narrow the gap.", "The ground state leaves out spin–orbit coupling, which may narrow its gap.", "The gap in r²SCAN+rVV10 is typically 20 to 30% too narrow, by our tests."], "values": {"electron_mass_mₑ": 0.48, "electron_masses_by_direction_mₑ": {"along b": 0.41, "along a": 0.41, "normal to the ab plane": 0.71}, "electron_density_of_states_mass_mₑ": 1.3, "effective_density_of_conduction_states_at_300_K_per_cm3": 3.8e+19, "conduction_bottom_at": "zone-boundary point k = (0, 1, 0)", "distance_to_the_next_conduction_band_eV": 0.23, "hole_mass_mₑ": 0.52, "hole_masses_by_direction_mₑ": {"along b": 0.37, "along a": 0.37, "normal to the ab plane": 2.5}, "hole_density_of_states_mass_mₑ": 1.0, "effective_density_of_valence_states_at_300_K_per_cm3": 2.7e+19, "valence_top_at": "Γ", "distance_to_the_next_valence_band_eV": 0.0}, "structure": {"cell": {"a": 7.745, "b": 13.416, "c": 8.819, "beta": 107.02}, "sites": [["Rb", "2a", 0, 0, 0], ["Rb", "4g", 0, 0.3319, 0], ["Tb", "4h", 0, 0.1665, 0.5], ["Tm", "2d", 0, 0.5, 0.5], ["Te", "4i", 0.238, 0, 0.7018], ["Te", "8j", 0.2317, 0.3353, 0.7011]], "relaxed_in": "r²SCAN+rVV10", "starting_structure": "a calculated one from the Alexandria database"}, "ground_state": {"method": "r²SCAN+rVV10", "program": "our DFT code", "energy_above_hull_meV_per_atom": 0, "magnetic_order_without_4f_moments": "none"}, "notes_on_the_results": {"notes": ["Two bands meet at the valence top, to within 5 meV."]}, "run_times": {"this_property": ["Our DFT code, r²SCAN+rVV10 single point with band energies, 6 runs (12 atoms, 3×3×3 k-mesh): from 12 s (bands at 46 k-points) to 48 s (bands at 320 k-points) on 16 vCPUs (Intel Xeon), summing to 2.9 min.", "BoltzTraP2, band interpolation and Boltzmann transport (12 atoms, 6 bands, 673 irreducible k-points): 29 s on 4 vCPUs (AMD EPYC).", "Together these used 48 vCPU-minutes."]}}